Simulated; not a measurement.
{"formula": "C10H9I3N2", "space_group": "P-1", "property": "Bader charges", "method": {"name": "r²SCAN+rVV10, with Bader's analysis of the density", "program": "our DFT code", "known_error": "In our tests on over 100 crystals, our DFT code's and VASP's mean charges of an element differed by 0.01 e in the median, and by about 0.3 e at most, in perchlorates, where our DFT code's match a calculation with all the electrons."}, "notes": ["Sites are numbered by element in the order of the structure's list, and are given only where an element's atoms differ by 0.05 e or more.", "A Bader charge is not an oxidation state: in a salt it's usually smaller, and in an alloy it also counts how the atoms share the space.", "Our own script averages the atoms' charges, and gives any maximum of the density on a bond between two like atoms of a non-metal or metalloid to those atoms.", "The values leave out spin–orbit coupling.", "The remaining notes are on the crystal's structure and ground state.", "With spin–orbit coupling a gap in r²SCAN+rVV10 is usually too narrow, so it needn't be nearer the real one than the gap without."], "caution": "The crystal's structure or ground state is in some doubt; see the notes after the results.", "values": {"mean_charges_e": {"C": 0.2, "H": 0.16, "N": -1.37, "I": -0.25}, "charges_of_unlike_sites_e": {"C1": 0.02, "C2": 0.49, "C3": -0.02, "C4": 0.53, "C5": -0.02, "C6": 0.0, "C7": -0.02, "C8": 0.53, "C9": 0.5, "C10": 0.02, "H1": 0.11, "H2": 0.13, "H3": 0.1, "H4": 0.1, "H5": 0.55, "H6": 0.1, "H7": 0.1, "H8": 0.13, "H9": 0.11, "I1": -0.34, "I2": -0.04, "I3": -0.36}, "mean_basin_volumes_Å3": {"C": 10.8, "H": 5.5, "N": 15.3, "I": 46.3}}, "structure": {"cell": {"a": 8.76, "b": 9.647, "c": 9.451, "alpha": 109.05, "beta": 101.63, "gamma": 110.85}, "sites": [["C", "2i", 0.1102, 0.1734, 0.3776], ["C", "2i", 0.118, 0.0349, 0.3825], ["C", "2i", 0.1665, 0.4867, 0.3533], ["C", "2i", 0.172, 0.6335, 0.3585], ["C", "2i", 0.2299, 0.4792, 0.4971], ["C", "2i", 0.2357, 0.3289, 0.4974], ["C", "2i", 0.29, 0.619, 0.6408], ["C", "2i", 0.2872, 0.7595, 0.6349], ["C", "2i", 0.3688, 0.1957, 0.6163], ["C", "2i", 0.3674, 0.3385, 0.6178], ["H", "2i", 0.006, 0.1592, 0.2815], ["H", "2i", 0.0245, 0.9109, 0.2939], ["H", "2i", 0.1184, 0.3827, 0.2379], ["H", "2i", 0.1283, 0.6446, 0.2487], ["H", "2i", 0.2437, 0.9345, 0.5006], ["H", "2i", 0.3355, 0.6191, 0.7562], ["H", "2i", 0.3325, 0.8697, 0.7446], ["H", "2i", 0.4662, 0.1953, 0.7074], ["H", "2i", 0.4688, 0.4557, 0.7124], ["N", "2i", 0.2316, 0.7675, 0.4965], ["N", "2i", 0.2449, 0.0489, 0.5008], ["I", "2i", 0.2383, 0.4478, 0.9671], ["I", "2i", 0.2633, 0.1693, 0.0182], ["I", "2i", 0.2691, 0.8804, 0.061]], "relaxed_in": "r²SCAN+rVV10", "starting_structure": "a measured one from the Crystallography Open Database"}, "ground_state": {"method": "r²SCAN+rVV10", "program": "our DFT code", "energy_above_hull_meV_per_atom": 220, "magnetic_order": "none"}, "notes_on_the_results": {"notes": ["The remaining notes are on the crystal's structure and ground state.", "In our tests on crystals of molecules, so narrow a gap in r²SCAN+rVV10 was typically 25 to 40% narrower than HSE06's, which may itself be too narrow."]}, "run_times": {"this_property": ["Our DFT code, r²SCAN+rVV10 single point with Bader charges (48 atoms, 64 k-points): 20 s on 16 vCPUs (AMD EPYC)."]}}